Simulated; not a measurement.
{"formula": "Hg(NO3)I", "space_group": "Pnma", "property": "band gap under pressure", "method": {"name": "r²SCAN+rVV10, from cells of slightly less and more volume with the shape and atoms relaxed, at 0 K", "program": "dft", "known_error": "In our tests of r²SCAN on nine mostly stiff crystals without moments, the gap's dE/d ln V was on average 1.0 eV from the measured one and its dE/dP 7 meV per GPa, though a soft crystal's error per GPa can be many times that."}, "notes": ["Its molecules, chains or layers are only weakly bound to one another, so the modulus, and any slope per GPa, is rough.", "The slopes leave out spin–orbit coupling, which can change them.", "The remaining notes are on the crystal's structure and ground state.", "The gap in r²SCAN+rVV10 is typically 20 to 30% too narrow, by our tests."], "caution": "Some of these results are doubtful; see the notes after them.", "values": {"gap_slope_with_pressure_meV_per_GPa": -170, "gap_slope_with_log_volume_eV": 2.56, "least_direct_gap_slope_with_log_volume_eV": null, "hydrostatic_bulk_modulus_GPa": 15.0}, "structure": {"cell": {"a": 7.268, "b": 5.248, "c": 12.547}, "sites": [["Hg", "4c", 0.0949, 0.25, 0.2351], ["N", "4c", 0.071, 0.25, 0.845], ["I", "4c", 0.3727, 0.25, 0.0932], ["O", "4c", 0.4376, 0.25, 0.72], ["O", "8d", 0.1354, 0.0423, 0.8765]], "relaxed_in": "r²SCAN+rVV10", "starting_structure": "a calculated one from the Materials Project"}, "ground_state": {"method": "r²SCAN+rVV10", "program": "dft", "energy_above_hull_meV_per_atom": 0, "band_gap_eV": 2.74, "band_gap_with_spin_orbit_eV": 2.69, "magnetic_order": "none"}, "notes_on_the_results": {"notes": ["With 2% less and more volume (steps of 0.02 in ln V), and the shape and atoms relaxed, the pressure changes by +0.32 and −0.28 GPa, which is a bulk modulus of 15.0 GPa. Each 1% of volume changes a by 0.10%, b by 0.28% and c by 0.62%.", "The r²SCAN+rVV10 gap changes by −54 meV when squeezed and by +48 meV when stretched, so dE/d ln V is 2.56 eV and dE/dP is −170.2 meV per GPa.", "The least direct gap changes by −50 meV when squeezed and by +38 meV when stretched. Those make no single slope. The squeezed side alone gives a dE/d ln V of 2.52 eV and the stretched side 1.92, and neither counts as a result."]}, "run_times": {"this_property": ["r²SCAN+rVV10 relaxation in a fixed cell, 8 runs (24 atoms, 105 k-points): from 17 s (1 step) to 39 s (7 steps) on 16 vCPUs (AMD EPYC), summing to 4.0 min.", "r²SCAN+rVV10 single point with band energies, 3 runs (24 atoms, 24 k-points, bands at 27 k-points): 10 to 12 s each on 16 vCPUs (AMD EPYC), summing to 33 s.", "Together these used 73 vCPU-minutes."]}}